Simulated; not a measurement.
{"formula": "MnSnO4", "space_group": "Cmmm", "property": "band gap", "method": {"name": "HSE06, without phonons or spin–orbit coupling, but for the values that name the coupling", "program": "dft", "known_error": "In our tests on 44 magnetic insulators of 3d metals, HSE06 missed the measured gap, mostly an edge of absorption, by 0.7 eV on average, and was usually too wide."}, "notes": ["Whether the gap is direct is judged in the zone of the magnetic cell, which is twice as large as the crystal's primitive cell and folds its bands.", "That is with the moments along c, and is only an estimate, since a magnet's band edges may be other states in the two methods.", "The remaining notes are on the crystal's structure and ground state.", "r²SCAN+U can choose the wrong magnetic order, or give one to a crystal that really has none."], "structure": {"cell": {"a": 6.43, "b": 6.527, "c": 3.059}, "sites": [["Mn", "2a", 0, 0, 0], ["Sn", "2c", 0.5, 0, 0.5], ["O", "4g", 0.2937, 0, 0], ["O", "4j", 0, 0.1817, 0.5]], "relaxed_in": "r²SCAN+U (U = 1.7 eV on Mn)", "starting_structure": "a calculated one, made by putting other elements into a structure from the Materials Project or the Crystallography Open Database and relaxing it with the learned potential PET-OMat"}, "values": {"band_gap_eV": 2.35, "gap_type": "indirect", "least_direct_gap_eV": 2.81, "band_gap_with_spin_orbit_eV": 2.35, "sizes_of_the_largest_moments_within_atomic_spheres_μB": {"Mn": 2.67}}, "ground_state": {"method": "r²SCAN+U", "program": "dft", "energy_above_hull_meV_per_atom": 57, "band_gap_eV": 1.2, "band_gap_with_spin_orbit_eV": 1.2, "magnetic_order": "antiferromagnetic"}, "notes_on_the_results": {"notes": ["Spin–orbit coupling doesn't change the gap in r²SCAN+U on this structure, and so is taken not to change HSE06's.", "The remaining notes are on the crystal's structure and ground state.", "The crystal lies 57 meV per atom above another structure of this formula, one from our own calculations in space group Pbcn."]}, "run_times": {"this_property": ["HSE06 single point with band energies (12 atoms, 70 k-points, bands at 9 k-points, spin-polarised): 25 s on 16 vCPUs (AMD EPYC)."]}}